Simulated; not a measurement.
{"formula": "SrAu2InAl", "space_group": "P4/nmm", "property": "electric field gradients and quadrupole couplings", "method": {"name": "r²SCAN", "program": "dft", "known_error": "These runs use's own PAW data, which differ from the ground state's."}, "notes": ["The gradients are for atoms at rest. Vzz is the tensor's principal value of largest size. A coupling is the size of eQVzz/h, for the isotope's tabulated quadrupole moment Q (Stone, IAEA, INDC(NDS)-0833, 2021). A site's number counts its element's sites in the structure's order.", "Spin–orbit coupling is left out, which can move the gradients at and beside Au and In. In our tests it moved some heavy elements' by next to nothing, and Bi's in Bi₂Se₃ by over half."], "caution": "Some of these results are doubtful; see the notes after them.", "structure": {"origin_choice": 2, "cell": {"a": 4.581, "c": 10.913}, "sites": [["Sr", "2c", 0.25, 0.25, 0.2398], ["Au", "2a", 0.75, 0.25, 0], ["Au", "2c", 0.25, 0.25, 0.6575], ["In", "2b", 0.75, 0.25, 0.5], ["Al", "2c", 0.25, 0.25, 0.8881]], "relaxed_in": "r²SCAN", "starting_structure": "a calculated one from the Open Quantum Materials Database"}, "values": {"sites": {"Sr": {"Vzz_1e21_V_per_m2": 2.13, "asymmetry": 0.0, "isotope": "87Sr", "quadrupole_coupling_size_MHz": 15.7, "highest_NQR_line_MHz": 2.62}, "Au1": {"Vzz_1e21_V_per_m2": 8.85, "asymmetry": 0.0, "Vzz_axis": "along c", "isotope": "197Au", "quadrupole_coupling_size_MHz": 117, "highest_NQR_line_MHz": 58.5}, "Au2": {"Vzz_1e21_V_per_m2": -6.13, "asymmetry": 0.0, "Vzz_axis": "along c (towards a neighbouring Al)", "isotope": "197Au", "quadrupole_coupling_size_MHz": 81.1, "highest_NQR_line_MHz": 40.5}, "In": {"Vzz_1e21_V_per_m2": -4.96, "asymmetry": 0.0, "isotope": "115In", "quadrupole_coupling_size_MHz": 92.6, "highest_NQR_line_MHz": 15.4}, "Al": {"Vzz_1e21_V_per_m2": -0.74, "asymmetry": 0.0, "isotope": "27Al", "quadrupole_coupling_size_MHz": 2.62, "highest_NQR_line_MHz": 0.786}}}, "ground_state": {"method": "r²SCAN", "program": "dft", "energy_above_hull_meV_per_atom": 0, "magnetic_order": "none"}, "notes_on_the_results": {"notes": ["By Löwdin's projections in the DFT code, Au1's d orbitals hold 9.61 electrons, and dxy + dx²−y² − (dxz + dyz)/2 − dz² is −0.01, with z along the axis of Vzz; Au2's d orbitals hold 9.62 electrons, and dxy + dx²−y² − (dxz + dyz)/2 − dz² is +0.02, with z along the axis of Vzz. These counts move charge from anions to cations, so they compare only between sites with like neighbours, and to about 0.03 electron. A positive imbalance makes Vzz more positive, but uneven p orbitals, which aren't counted, often outweigh it.", "The gradient at Au1 and Au2 is less sure than the known error says. Those of linear gold(I) were 11 to 38% too small, and those of square-planar gold(III) up to 1.9 mm/s off, most of all where the measured one is near zero.", "At Sr, In and Al, a coarser mesh of k-points may change the gradient by up to a quarter, or by 0.04 × 10²¹ V/m² where it is small."]}, "run_times": {"this_property": ["r²SCAN single point with electric field gradients (10 atoms, 1,690 k-points): 70 s on 4 vCPUs (Intel Xeon).", "r²SCAN single point with electric field gradients on a coarser k-mesh as a check (10 atoms, 784 k-points): 50 s on 4 vCPUs (Intel Xeon).", "r²SCAN single point (10 atoms, 384 k-points): 23 s on 4 vCPUs (AMD EPYC).", "Together these used 9.5 vCPU-minutes."]}}